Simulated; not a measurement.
{"formula": "K2Si4O9", "space_group": "P6_3/m", "property": "relaxed structure and ground state", "method": {"name": "vdW-DF-cx", "program": "VASP 6.6.1", "in_general": "The crystal is relaxed with density functional theory in VASP, a plane-wave PAW code, using vdW-DF-cx, a nonlocal van der Waals functional, with spin. DFT starts from a learned potential's guess (PET-MAD or PET-OMat) where that lies near the starting structure, and from the starting structure too where the guess goes far. A few collinear magnetic orders are tried wherever a moment survives, and the relaxation keeps the starting symmetry unless such an order lowers it. All this is at 0 K, for perfectly ordered crystals, without zero-point energy, spin–orbit coupling or a Hubbard U. VASP gives the energies, forces and stresses, and our own optimiser moves the atoms and the cell, with the stress corrected for the finite cutoff."}, "values": {"volume_Å3_per_atom": 12.13, "density_g_per_cm3": 3.05, "formation_energy_eV_per_atom": -2.727, "band_gap_eV": 4.88, "least_direct_gap_eV": 5.18, "magnetic_order": "none"}, "structure": {"cell": {"a": 6.621, "c": 9.586}, "sites": [["K", "4f", "1/3", "2/3", 0.0564], ["Si", "2b", 0, 0, 0], ["Si", "6h", 0.3642, 0.129, 0.25], ["O", "6h", 0.4878, 0.4171, 0.25], ["O", "12i", 0.0168, 0.7857, 0.6056]], "relaxed_in": "vdW-DF-cx", "starting_structure": "a measured one from the Crystallography Open Database", "before_relaxation": {"space_group": "P6_3/m", "cell": {"a": 6.612, "c": 9.51}, "sites": [["K", "4f", "1/3", "2/3", 0.0578], ["Si", "2b", 0, 0, 0], ["Si", "6h", 0.3653, 0.1319, 0.25], ["O", "6h", 0.4915, 0.4181, 0.25], ["O", "12i", 0.023, 0.7909, 0.6061]]}}, "measured": ["Measured at an unlisted temperature: a = 6.612 Å and c = 9.510 Å (Swanson and Prewitt, American Mineralogist 68, 581, 1983; COD 9000877). That crystal was made under high pressure. The relaxed volume is 1.1% larger. In the measured cell, the relaxed fractional coordinates put every atom within 0.04 Å of its measured place."], "notes_on_the_results": {"notes": ["Relaxed K₂Si₄O₉: space group P6_3/m, 30 atoms in the primitive cell, 12.13 Å³ per atom, 3.05 g/cm³", "Neighbours: K has 12 O at 2.76 to 3.32 Å. Si1 has 6 O at 1.79 Å [SiO₆ octahedron]. Si2 has 4 O (2 at 1.61, 1 at 1.66 and 1 at 1.67 Å) [SiO₄ tetrahedron, angles 103 to 119°]. O1 has 2 Si at 1.66 and 1.67 Å (134° apart) and 4 K (2 at 2.99 and 2 at 3.32 Å). O2 has 2 Si at 1.61 and 1.79 Å (140° apart) and 2 K at 2.76 and 3.01 Å. The shortest Si–Si distance is 3.06 Å, K–Si 3.43 Å and K–K 3.71 Å.", "Formation energy: −2.727 eV per atom, from bcc K (space group Im-3m), Si (space group Fd-3m) and O₂ molecules.", "Magnetism: no moments survive from a start with parallel spins.", "Band gap (vdW-DF-cx): 4.88 eV, indirect, from M to Γ. The least direct gap is 5.18 eV, at Γ."]}, "run_times": {"this_calculation": ["The learned potential PET-MAD, first guess at the structure, which DFT may not use (30 atoms): 11 s on 4 vCPUs (AMD EPYC).", "VASP, vdW-DF-cx single point, 2 runs (30 atoms): 61 s (18 k-points, spin-polarised, light settings) and 2.3 min (100 k-points) on 32 vCPUs (AMD EPYC).", "The learned potential PET-OMat, finite-difference Hessian to precondition DFT's relaxation (30 atoms): 11 s on 4 vCPUs (Intel Xeon).", "VASP, vdW-DF-cx relaxation (30 atoms, 18 k-points, 3 steps): 2.9 min on 32 vCPUs (AMD EPYC).", "VASP, vdW-DF-cx single point with band energies (30 atoms, 48 k-points, bands at 84 k-points): 5.5 min on 32 vCPUs (AMD EPYC).", "Together these used 6.2 vCPU-hours."]}}